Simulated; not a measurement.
{"formula": "AgPbBrCl2", "space_group": "P2_1/m", "property": "orbital make-up of the electronic states", "method": {"name": "r²SCAN+rVV10, with Löwdin's projections of the states", "program": "our DFT code", "known_error": "In our tests on 61 crystals, our DFT code and VASP agreed within 0.05 eV on a centre and 1 point on a share nine times in ten, but another choice of orbitals often changes a share by 10 to 60% of itself, and typically moves a centre by 0.1 eV, or by 0.3 for an early metal's d and 0.7 for a metal's p."}, "notes": ["Our DFT code projects the states on free atoms' orbitals, made orthogonal by Löwdin's method, and our own script averages over energy, so counts and shares are approximate.", "A shell's centre is the mean energy of the middle 80% of its filled states, over all its element's atoms, and its marks are the means around their 10% and 90% points. Its count includes its share of the bonds, so a formally empty shell has one too.", "The shares of the highest filled and the lowest empty state are means over any states that are degenerate with them. Those within 0.3 eV can differ, since a flatter band nearby can outweigh that state.", "These states are calculated without spin–orbit coupling, which would split Br 4p and Pb 6p.", "The remaining notes are on the crystal's structure and ground state.", "r²SCAN+rVV10 puts Cu's and Ag's filled d levels too high, so such a compound's gap is typically 1 to 2 eV too narrow, and can close.", "With spin–orbit coupling a gap in r²SCAN+rVV10 is usually too narrow, so it needn't be nearer the real one than the gap without."], "caution": "Some of these results are doubtful; see the notes after them.", "structure": {"cell": {"a": 7.405, "b": 4.176, "c": 8.564, "beta": 91.47}, "sites": [["Ag", "2e", 0.0779, 0.25, 0.383], ["Pb", "2e", 0.3636, 0.25, 0.7962], ["Br", "2e", 0.7139, 0.25, 0.523], ["Cl", "2e", 0.3745, 0.25, 0.1252], ["Cl", "2e", 0.8866, 0.25, 0.1332]], "relaxed_in": "r²SCAN+rVV10", "starting_structure": "a calculated one from the Alexandria database"}, "values": {"filled_shells": {"Ag 4d": {"electrons_per_atom": 9.9, "centre_eV": -2.13, "lower_mark_eV": -3.4, "upper_mark_eV": -0.6}, "Pb 6s": {"electrons_per_atom": 2.0, "centre_eV": -6.38, "lower_mark_eV": -7.8, "upper_mark_eV": -1.1}, "Pb 6p": {"electrons_per_atom": 1.3, "centre_eV": null, "lower_mark_eV": null, "upper_mark_eV": -1.5}, "Br 4p": {"electrons_per_atom": 5.5, "centre_eV": -2.13, "lower_mark_eV": -3.8, "upper_mark_eV": -0.3}, "Cl 3p": {"electrons_per_atom": 5.5, "centre_eV": -2.23, "lower_mark_eV": -4.0, "upper_mark_eV": -0.7}}, "shares_within_0.3_eV_of_the_valence_band_top_percent": {"Br 4p": 44, "Ag 4d": 35, "Cl 3p": 17, "Pb 6s": 2, "Pb 6p": 1, "the rest": 1}, "shares_within_0.3_eV_of_the_conduction_band_bottom_percent": {"Pb 6p": 25, "Cl 3p": 11, "Br 4p": 9, "Pb 6s": 2, "Ag 4d": 1, "the rest": 52}, "shares_of_the_highest_filled_state_percent": {"Br 4p": 61, "Ag 4d": 37, "Pb 6p": 1, "Cl 3p": 1}, "shares_of_the_lowest_empty_state_percent": {"Pb 6p": 26, "Cl 3p": 11, "Br 4p": 7, "Pb 6s": 2, "Ag 4d": 1, "the rest": 53}}, "ground_state": {"method": "r²SCAN+rVV10", "program": "our DFT code", "energy_above_hull_meV_per_atom": 52, "magnetic_order": "none"}, "notes_on_the_results": {"notes": ["Part of Pb 6p lies far down, among the s bands, which pull its lower mark down to −14.6 eV, and can pull its centre too, which comes out at −4.60 eV, so neither is given as a value.", "Energies are from the valence-band top, and states are counted down to −12 eV, or −17 for Pb 6s, Pb 6p, Br 4p and Cl 3p. A shell may have gaps between its marks, so its centre is a mean and needn't be a level. Weight in a distant band can pull a mark far out, and the centre too.", "The rest of the states lies in shells that aren't named, such as most elements' outer s, or in no orbital, as between the atoms. At the conduction-band bottom it is so large that the named shells are a poor description. Most metals' empty p shells aren't projected on, so their neighbours' counts and shares take in part of that weight.", "The remaining notes are on the crystal's structure and ground state.", "The crystal's relaxation moved far from the starting structure."]}, "run_times": {"this_property": ["Our DFT code, r²SCAN+rVV10 single point with density of states (10 atoms, 72 k-points, 728-point k-mesh for the density of states): 21 s on 16 vCPUs (Intel Xeon)."]}}